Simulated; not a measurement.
{"formula": "NaCrPuO6", "space_group": "C2/c", "property": "electric field gradients and quadrupole couplings", "method": {"name": "r²SCAN+U (U = 1 eV on Cr and 1 eV on Pu)", "program": "dft", "known_error": "In our tests on 74 crystals, none a known magnet or with a U, 83 quadrupole couplings lay typically 10% from the measured ones, but small ones can be far off, and in four salts with nearly degenerate d orbitals Fe's Mössbauer splittings were mostly 1.6 to 3 times too large."}, "notes": ["The gradients are for atoms at rest. Vzz is the tensor's principal value of largest size. A coupling is the size of eQVzz/h, for the isotope's tabulated quadrupole moment Q (Stone, IAEA, INDC(NDS)-0833, 2021). A site's number counts its element's sites in the structure's order.", "Spin–orbit coupling is left out, which can move the gradients at and beside Pu. In our tests it moved some heavy elements' by next to nothing, and Bi's in Bi₂Se₃ by over half.", "The gradients are those of the magnetic state, whose order, uneven filling of the orbitals or slight distortion can give a site a gradient or an asymmetry that the structure's symmetry forbids. Where it makes a site's atoms differ, the largest is given. An NQR line leaves out the hyperfine field of that order, which would split it.", "The remaining notes are on the crystal's structure and ground state.", "With spin–orbit coupling a gap in r²SCAN+U is usually too narrow, so it needn't be nearer the real one than the gap without.", "r²SCAN+U can choose the wrong magnetic order, or give one to a crystal that really has none."], "caution": "Some of these results are doubtful; see the notes after them.", "structure": {"cell": {"a": 4.298, "b": 12.171, "c": 10.286, "beta": 98.79}, "sites": [["Na", "4a", 0, 0, 0], ["Cr", "4e", 0, 0.4207, 0.25], ["Pu", "4e", 0, 0.6787, 0.25], ["O", "8f", 0.1446, 0.494, 0.6498], ["O", "8f", 0.1606, 0.1736, 0.1253], ["O", "8f", 0.2235, 0.1539, 0.666]], "relaxed_in": "r²SCAN+U (U = 1 eV on Cr and 1 eV on Pu)", "starting_structure": "a calculated one from the Alexandria database"}, "values": {"sites": {"Na": {"Vzz_1e21_V_per_m2": -1.13, "asymmetry": 0.99, "isotope": "23Na", "quadrupole_coupling_size_MHz": 2.84, "highest_NQR_line_MHz": 1.63}, "Cr": {"Vzz_1e21_V_per_m2": 3.26, "asymmetry": 0.6, "isotope": "53Cr", "quadrupole_coupling_size_MHz": 11.8, "highest_NQR_line_MHz": 6.26}, "Pu": {"Vzz_1e21_V_per_m2": null}, "O1": {"Vzz_1e21_V_per_m2": 3.58, "asymmetry": 0.95, "isotope": "17O", "quadrupole_coupling_size_MHz": 2.22, "highest_NQR_line_MHz": 0.591}, "O2": {"Vzz_1e21_V_per_m2": 3.51, "asymmetry": 0.15, "isotope": "17O", "quadrupole_coupling_size_MHz": 2.17, "highest_NQR_line_MHz": 0.649}, "O3": {"Vzz_1e21_V_per_m2": 3.17, "asymmetry": 0.37, "isotope": "17O", "quadrupole_coupling_size_MHz": 1.96, "highest_NQR_line_MHz": 0.574}}}, "ground_state": {"method": "r²SCAN+U", "program": "dft", "energy_above_hull_meV_per_atom": 45, "magnetic_order": "ferromagnetic", "kind_of_order_is_decided_in_this_method": false}, "notes_on_the_results": {"notes": ["In 10²¹ V/m², Vzz comes out as +68.3 (asymmetry 0.94) at Pu. That isn't given as a value, since the f shell may be partly filled, and this calculation can't be relied on for which of its orbitals are filled.", "Where the asymmetry is near 1, Vzz's sign and axis say little.", "The remaining notes are on the crystal's structure and ground state.", "The crystal's relaxation moved far from the starting structure.", "The crystal's relaxation began in space group P-31c with 18 atoms in the primitive cell, and didn't keep that symmetry.", "The ground state's moments on plutonium are the spins alone, without the orbital moments that spin–orbit coupling brings. The real moments on plutonium, and their order, may be quite different, or they may vanish.", "The magnetic order is undecided, since the lowest states are too close to rank with confidence.", "The electrons with a U may settle in several states, and this is the lowest that a search found in this cell. An order of f orbitals can distort a crystal far more here than it really does."]}, "run_times": {"this_property": ["r²SCAN+U single point with electric field gradients (18 atoms, 160 k-points, spin-polarised): 44 s on 16 vCPUs (Intel Xeon)."]}}